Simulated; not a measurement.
{"formula": "K2YGaI6", "space_group": "R3", "property": "orbital make-up of the electronic states", "method": {"name": "r²SCAN+rVV10, with Löwdin's projections of the states", "program": "our DFT code", "known_error": "In our tests on 61 crystals, our DFT code and VASP agreed within 0.05 eV on a centre and 1 point on a share nine times in ten, but another choice of orbitals often changes a share by 10 to 60% of itself, and typically moves a centre by 0.1 eV, or by 0.3 for an early metal's d and 0.7 for a metal's p."}, "notes": ["Our DFT code projects the states on free atoms' orbitals, made orthogonal by Löwdin's method, and our own script averages over energy, so counts and shares are approximate.", "A shell's centre is the mean energy of the middle 80% of its filled states, over all its element's atoms, and its marks are the means around their 10% and 90% points. Its count includes its share of the bonds, so a formally empty shell has one too.", "Energies are from the valence-band top, and states are counted down to −17 eV. A shell may have gaps between its marks, so its centre is a mean and needn't be a level. Weight in a distant band can pull a mark far out, and the centre too.", "The shares of the highest filled and the lowest empty state are means over any states that are degenerate with them. Those within 0.3 eV can differ, since a flatter band nearby can outweigh that state.", "The rest of the states lies in shells that aren't named, such as most elements' outer s, or in no orbital, as between the atoms. Most metals' empty p shells aren't projected on, so their neighbours' counts and shares take in part of that weight.", "The d shell of Y is wide enough to take in part of the neighbours' states, so its weight in the filled states can be too high.", "These states are calculated without spin–orbit coupling, which would split I 5p.", "The remaining notes are on the crystal's structure and ground state.", "The gap of a halide in r²SCAN+rVV10 is typically 25 to 35% too narrow, by our tests."], "structure": {"cell": {"a": 8.44, "c": 20.93}, "sites": [["K", "3a", 0, 0, 0], ["K", "3a", 0, 0, 0.4883], ["Y", "3a", 0, 0, 0.7024], ["Ga", "3a", 0, 0, 0.2079], ["I", "9b", 0.011, 0.4041, 0.4492], ["I", "9b", 0.069, 0.7128, 0.2829]], "relaxed_in": "r²SCAN+rVV10", "starting_structure": "a calculated one from the Alexandria database"}, "values": {"filled_shells": {"K 3p": {"electrons_per_atom": 6.0, "centre_eV": -13.31, "lower_mark_eV": -13.4, "upper_mark_eV": -13.3}, "Y 4d": {"electrons_per_atom": 1.8, "centre_eV": null, "lower_mark_eV": null, "upper_mark_eV": -1.3}, "Ga 4s": {"electrons_per_atom": 1.9, "centre_eV": -3.26, "lower_mark_eV": -4.9, "upper_mark_eV": -0.1}, "Ga 4p": {"electrons_per_atom": 1.1, "centre_eV": null, "lower_mark_eV": null, "upper_mark_eV": -1.5}, "I 5p": {"electrons_per_atom": 5.4, "centre_eV": -1.74, "lower_mark_eV": -2.8, "upper_mark_eV": -0.9}}, "shares_within_0.3_eV_of_the_valence_band_top_percent": {"I 5p": 63, "Ga 4s": 30, "Y 4d": 4, "the rest": 3}, "shares_within_0.3_eV_of_the_conduction_band_bottom_percent": {"Y 4d": 69, "Ga 4p": 16, "I 5p": 6, "the rest": 9}, "shares_of_the_highest_filled_state_percent": {"I 5p": 63, "Ga 4s": 34, "the rest": 3}, "shares_of_the_lowest_empty_state_percent": {"Y 4d": 65, "Ga 4p": 24, "I 5p": 2, "the rest": 8}}, "ground_state": {"method": "r²SCAN+rVV10", "program": "our DFT code", "energy_above_hull_meV_per_atom": 66, "magnetic_order": "none"}, "notes_on_the_results": {"notes": ["Part of Y 4d lies far down, among the s bands, which pull its lower mark down to −10.2 eV, and can pull its centre too, which comes out at −2.81 eV, so neither is given as a value.", "Part of Ga 4p lies far down, among the s bands, which pull its lower mark down to −11.9 eV, and can pull its centre too, which comes out at −3.96 eV, so neither is given as a value.", "The highest energy at which K 3p holds most of the states is −13.26 eV, and the next band begins 0.95 eV above that."]}, "run_times": {"this_property": ["Our DFT code, r²SCAN+rVV10 single point with density of states (10 atoms, 4×4×4 k-mesh, 8×8×8 k-mesh for the density of states): 92 s on 16 vCPUs (Intel Xeon)."]}}